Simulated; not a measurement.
{"formula": "Ca4Sb2Te", "space_group": "I-42d", "property": "Bader charges", "method": {"name": "r²SCAN+rVV10, with Bader's analysis of the density", "program": "our DFT code", "known_error": "In our tests on over 100 crystals, our DFT code's and VASP's mean charges of an element differed by 0.01 e in the median, and by about 0.3 e at most, in perchlorates, where our DFT code's match a calculation with all the electrons."}, "notes": ["A Bader charge is not an oxidation state: in a salt it's usually smaller, and in an alloy it also counts how the atoms share the space.", "Our own script averages the atoms' charges, and gives any maximum of the density on a bond between two like atoms of a non-metal or metalloid to those atoms.", "The values leave out spin–orbit coupling.", "The remaining notes are on the crystal's structure and ground state.", "The gap in r²SCAN+rVV10 is typically 20 to 30% too narrow, by our tests.", "With spin–orbit coupling a gap in r²SCAN+rVV10 is usually too narrow, so it needn't be nearer the real one than the gap without."], "values": {"mean_charges_e": {"Ca": 1.4, "Sb": -2.03, "Te": -1.55}, "mean_basin_volumes_Å3": {"Ca": 15.3, "Sb": 50.4, "Te": 48.0}}, "structure": {"cell": {"a": 9.439, "c": 9.434}, "sites": [["Ca", "16e", 0.0753, 0.1745, 0.3075], ["Sb", "8d", 0.3686, 0.25, 0.125], ["Te", "4a", 0, 0, 0]], "relaxed_in": "r²SCAN+rVV10", "starting_structure": "a calculated one from the Alexandria database"}, "ground_state": {"method": "r²SCAN+rVV10", "program": "our DFT code", "energy_above_hull_meV_per_atom": 0, "magnetic_order": "none"}, "run_times": {"this_property": ["Our DFT code, r²SCAN+rVV10 single point with Bader charges (14 atoms, 5×5×5 k-mesh): 47 s on 4 vCPUs (AMD EPYC)."]}}